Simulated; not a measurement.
{"formula": "Ba3YIn2O6", "space_group": "P-3m1", "property": "magnetic ground state among collinear orders", "method": {"name": "r²SCAN", "program": "dft", "known_error": "On oxides and halides that come out as metals without a U in our tests, it told rightly whether a magnet has a net moment or is an antiferromagnet in 25 of 44, and gave moments to 32 of 38 that have no magnetic order. Its competing phases and elements may have used any of our builds. Put on one zero, their energies agreed within 0.13 meV per atom in nine of ten, but about one magnetic run in fifty ended in another state."}, "structure": {"cell": {"a": 6.134, "c": 7.119}, "sites": [["Ba", "1a", 0, 0, 0], ["Ba", "2d", "1/3", "2/3", 0.3765], ["Y", "1b", 0, 0, 0.5], ["In", "2d", "1/3", "2/3", 0.8499], ["O", "6i", 0.1683, 0.8317, 0.6873]], "relaxed_in": "r²SCAN", "starting_structure": "a calculated one from the Alexandria database"}, "values": {"magnetic_order": "none", "kind_of_order_is_decided_in_this_method": true, "net_moment_μB_per_formula_unit": 0.0}, "ground_state": {"method": "r²SCAN", "program": "dft", "energy_above_hull_meV_per_atom": 57}, "notes_on_the_results": {"notes": ["No lower state came from starting with parallel spins.", "The ground state's Fermi level lies about 1.0 eV below a gap of about 1.2 eV, with 1 hole between them for every 12 atoms."]}}